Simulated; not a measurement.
{"formula": "AuTaF6", "space_group": "R-3", "property": "refractive index and optical absorption", "method": {"name": "r²SCAN with spin–orbit coupling, by independent particles, with the shift that would give HSE06's gap without the coupling, and without excitons, local fields or phonons", "program": "dft", "known_error": "In our tests it missed 15 measured gaps of compounds of Tl, Pb or Bi by 0.4 eV on average, mostly too low, and eight refractive indices were 4% too high."}, "notes": ["Each transition is smeared by 0.1 eV, which limits how well an onset is placed.", "The onsets share the error of HSE06's gap. We have no test on such crystals, and in our tests on other compounds of early transition metals HSE06 was usually wider than the measured gap, mostly an edge of absorption, by 0.4 to 1.0 eV.", "The remaining notes are on the crystal's structure and ground state.", "In our tests on compounds of Rh, Ir, Pd, Pt or Au with oxygen or a halogen, the gap in r²SCAN was typically 30 to 50% narrower than HSE06's, which may itself be too wide.", "With spin–orbit coupling a gap in r²SCAN is usually too narrow, so it needn't be nearer the real one than the gap without."], "caution": "The crystal's structure or ground state is in some doubt; see the notes after the results.", "values": {"refractive_index_at_long_wavelengths": 1.61, "electronic_permittivity": 2.61, "refractive_index_at_589_nm": 1.64, "refractive_index_at_589_nm_by_polarisation": {"across c": 1.62, "along c": 1.68}, "birefringence_at_long_wavelengths": 0.043, "birefringence_at_589_nm": 0.052, "abbe_number": 28, "onset_of_direct_absorption_at_1_per_μm_eV": 3.69, "onset_above_band_gap_eV": 0.39, "onset_of_direct_absorption_at_10_per_μm_eV": 4.01, "direct_absorption_at_589_nm_per_μm": 0, "efficiency_of_an_ideal_solar_cell_0.5_μm_thick_by_direct_absorption_percent": 0.7}, "structure": {"cell": {"a": 5.107, "c": 17.335}, "sites": [["Au", "3a", 0, 0, 0], ["Ta", "3b", 0, 0, 0.5], ["F", "18f", 0.0084, 0.3076, 0.5644]], "relaxed_in": "r²SCAN", "starting_structure": "a calculated one from the Alexandria database"}, "ground_state": {"method": "r²SCAN", "program": "dft", "energy_above_hull_meV_per_atom": 104, "magnetic_order": "none"}, "notes_on_the_results": {"notes": ["Every transition is moved up by 1.51 eV, which without the coupling would make the least direct gap 3.96 eV, as in HSE06. The coupling narrows r²SCAN's least direct gap by 0.44 eV, to 2.01 eV, which the shift makes 3.52 eV. It narrows r²SCAN's band gap by 0.39 eV, and the same change turns the 3.69 eV in HSE06 into 3.30 eV.", "The polarisations' onsets lie close together: their spread, from where one reaches 1 per μm to where all do, is 0.05 eV.", "Up to 11 eV, the mean ε₂, smoothed by 0.1 eV, has peaks of 0.77 at 4.1 eV, 1.3 at 4.9 eV, 0.52 at 6.6 eV and 5.1 at 9.4 eV.", "Without the coupling, by the same functional and shift, absorption would reach 1 per μm at 4.08 eV, which is 0.39 eV above its band gap of 3.69 eV; the index at 589 nm would be 1.63; the Abbe number would be 34.0; a film's efficiency would be 0.0%.", "The remaining notes are on the crystal's structure and ground state.", "Another structure of this formula, one built by analogy with a form of AgTaF₆, in space group P4_2/mcm, lies 6 meV per atom below the crystal."]}, "run_times": {"this_property": ["r²SCAN single point, 2 runs (8 atoms): 5 s (81 k-points) and 8 s (320 k-points) on 4 vCPUs (AMD EPYC).", "HSE06 single point with band energies (8 atoms, 81 k-points, bands at 4 k-points): 16 s on 16 vCPUs (AMD EPYC).", "r²SCAN+SOC single point with band energies (8 atoms, 81 k-points, with a search for the band edges over many further k-points): 7 s on 16 vCPUs (AMD EPYC).", "r²SCAN+SOC single point with independent-particle optics (8 atoms, 100 k-points, 6,400-point k-mesh for the optics, 140 bands): 4.3 min on 16 vCPUs (AMD EPYC).", "r²SCAN single point with independent-particle optics (8 atoms, 100 k-points, 6,400-point k-mesh for the optics, 70 bands): 40 s on 16 vCPUs (AMD EPYC).", "r²SCAN single point with independent-particle optics (8 atoms, 196 k-points, 70 bands, k·p interpolation between the k-points): 30 s on 4 vCPUs (AMD EPYC).", "Together these used 89 vCPU-minutes."]}}